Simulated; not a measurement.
{"formula": "NbIr", "space_group": "P4/mmm", "property": "relaxed structure and ground state", "method": {"name": "r²SCAN0", "program": "dft", "in_general": "The crystal is relaxed with density functional theory in a plane-wave PAW code, using r²SCAN0, a hybrid of r²SCAN with a quarter of exact exchange, with spin. DFT starts from a learned potential's guess (PET-MAD or PET-OMat) where that lies near the starting structure, and from the starting structure too where the guess goes far. A few collinear magnetic orders are tried wherever a moment survives, and the relaxation keeps the starting symmetry unless such an order lowers it. All this is at 0 K, for perfectly ordered crystals, without zero-point energy, spin–orbit coupling, a Hubbard U or long-range dispersion forces. Here r²SCAN relaxes each crystal first and searches its magnetic orders. r²SCAN0 then relaxes it again on a coarser k-mesh, and its energy is corrected to the usual mesh by the change that r²SCAN shows between the two. In HSE06, where we tested it, that leaves an error of about 2 meV per atom in an insulator, and up to 20 in a metal. Where both functionals give a crystal no moments and a gap of over 0.15 eV, and r²SCAN shows that the coarser mesh displaces its structure, that is corrected in the same way."}, "notes": ["r²SCAN0 began from r²SCAN's result, and ran on a coarser k-mesh. Its energy is corrected to the usual mesh by the change that r²SCAN shows between the two, which in a metal leaves it uncertain by 5 to 20 meV per atom."], "values": {"volume_Å3_per_atom": 15.55, "density_g_per_cm3": 15.22, "formation_energy_eV_per_atom": -0.72, "band_gap_eV": 0.0, "magnetic_order": "none"}, "structure": {"cell": {"a": 2.843, "c": 3.846}, "sites": [["Nb", "1a", 0, 0, 0], ["Ir", "1d", 0.5, 0.5, 0.5]], "relaxed_in": "r²SCAN0", "starting_structure": "a measured one from the Crystallography Open Database", "before_relaxation": {"space_group": "P4/mmm", "cell": {"a": 2.848, "c": 3.863}, "sites": [["Nb", "1a", 0, 0, 0], ["Ir", "1d", 0.5, 0.5, 0.5]]}}, "measured": ["Measured at an unlisted temperature: a = 2.848 Å and c = 3.863 Å (Giessen and Grant, Acta Crystallographica, 1964; COD 2310164). The relaxed volume is 0.8% smaller."], "notes_on_the_results": {"notes": ["Relaxed NbIr: space group P4/mmm, 2 atoms in the primitive cell, 15.55 Å³ per atom, 15.22 g/cm³", "Neighbours: Nb has 8 Ir at 2.78 Å and 4 Nb at 2.84 Å [cuboctahedron]. Ir has 8 Nb at 2.78 Å and 4 Ir at 2.84 Å [cuboctahedron].", "Formation energy: −0.720 eV per atom, from bcc Nb (space group Im-3m) and fcc Ir (space group Fm-3m).", "Magnetism: no moments. No lower state with moments came from a search in r²SCAN, or from a start with high spins in r²SCAN0.", "r²SCAN had relaxed the crystal to 15.84 Å³ per atom.", "Band gap (r²SCAN0): none, so it is a metal."]}, "run_times": {"this_calculation": ["r²SCAN single point, 12 runs: from 4 s (2 atoms, 256 k-points, spin-polarised) to 14 s (2 atoms, 6,760 k-points) on 4 vCPUs (Intel Xeon), summing to 1.8 min.", "r²SCAN relaxation, 3 runs (2 atoms): from 12 s (2,592 k-points, spin-polarised, 6 steps) to 23 s (6,760 k-points, 5 steps) on 4 vCPUs (Intel Xeon), summing to 51 s.", "r²SCAN0 single point, 3 runs (2 atoms, 1,372 k-points): from 67 s to 2.4 min (spin-polarised) on 16 vCPUs (AMD EPYC), summing to 5.2 min.", "r²SCAN0 relaxation (2 atoms, 1,372 k-points, 5 steps): 2.6 min on 16 vCPUs (AMD EPYC).", "Together these used 2.3 vCPU-hours."]}}